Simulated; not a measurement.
{"formula": "NdCo3Ga2", "space_group": "P6/mmm", "property": "electric field gradients and quadrupole couplings", "method": {"name": "r²SCAN", "program": "our DFT code", "known_error": "In our tests on 74 crystals, none a known magnet or with a U, 83 quadrupole couplings lay typically 10% from the measured ones, but small ones can be far off, and in four salts with nearly degenerate d orbitals Fe's Mössbauer splittings were mostly 1.6 to 3 times too large."}, "notes": ["The gradients are for atoms at rest. Vzz is the tensor's principal value of largest size. A coupling is the size of eQVzz/h, for the isotope's tabulated quadrupole moment Q (Stone, IAEA, INDC(NDS)-0833, 2021). A site's number counts its element's sites in the structure's order.", "The gradients are those of the magnetic state, whose order, uneven filling of the orbitals or slight distortion can give a site a gradient or an asymmetry that the structure's symmetry forbids. Where it makes a site's atoms differ, the largest is given. An NQR line leaves out the hyperfine field of that order, which would split it.", "In our tests on five metals of lanthanides with 4f in the core, each relaxed in both codes, our DFT code's and VASP's gradients at atoms other than the lanthanide and Pt differed by up to a quarter, and small ones and their asymmetries by more.", "Any hyperfine field from the 4f moments of Nd is left out.", "The remaining notes are on the crystal's structure and ground state.", "Nd is calculated as trivalent, with its 4f electrons held in the core, so their moment and levels are left out. Its PAW file is pslibrary's, regenerated with an added f projector that was set by agreement with VASP.", "r²SCAN puts the magnetic metals Cr, Fe and Co too low in energy beside many of their compounds, so one that has been made can seem unstable, most of all where that element is among its competing phases.", "r²SCAN can give a metal moments that are too large, or that the real one lacks, and can choose the wrong order."], "caution": "Some of these results are doubtful; see the notes after them.", "structure": {"cell": {"a": 8.914, "c": 4.014}, "sites": [["Nd", "1a", 0, 0, 0], ["Nd", "2d", "1/3", "2/3", 0.5], ["Co", "3f", 0.5, 0, 0], ["Co", "6l", 0.1836, 0.3672, 0], ["Ga", "6k", 0.3064, 0, 0.5]], "relaxed_in": "r²SCAN", "starting_structure": "a calculated one from the Materials Project"}, "values": {"sites": {"Nd1": {"Vzz_1e21_V_per_m2": null}, "Nd2": {"Vzz_1e21_V_per_m2": null}, "Co1": {"Vzz_1e21_V_per_m2": 0.53, "asymmetry": 0.94, "isotope": "59Co", "quadrupole_coupling_size_MHz": 5.36, "highest_NQR_line_MHz": 1.04}, "Co2": {"Vzz_1e21_V_per_m2": 0.71, "asymmetry": 0.7, "isotope": "59Co", "quadrupole_coupling_size_MHz": 7.2, "highest_NQR_line_MHz": 1.46}, "Ga": {"Vzz_1e21_V_per_m2": -9.42, "asymmetry": 0.76, "Vzz_axis": "along c", "isotope": "69Ga", "quadrupole_coupling_size_MHz": 38.9, "highest_NQR_line_MHz": 21.3}}}, "ground_state": {"method": "r²SCAN", "program": "our DFT code", "energy_above_hull_meV_per_atom": 145, "magnetic_order_without_4f_moments": "antiferromagnetic"}, "notes_on_the_results": {"notes": ["In 10²¹ V/m², Vzz comes out as +14.7 (asymmetry 0.00) at Nd1 and −2.44 (asymmetry 0.00) at Nd2. That isn't given as a value, since the 4f electrons are frozen as a round shell, which leaves out their own gradient.", "By Löwdin's projections, Ga's p orbital along the axis of Vzz holds 1.01 electrons, and the two across it 0.78 each on average. These counts move charge from anions to cations, so they compare only between sites with like neighbours, and to about 0.03 electron. In our tests such counts followed large changes of a gradient, but not always those of about 10%.", "At Co1 and Co2, a coarser mesh of k-points may change the gradient by up to a quarter, or by 0.04 × 10²¹ V/m² where it is small.", "Where the asymmetry is near 1, Vzz's sign and axis say little.", "The remaining notes are on the crystal's structure and ground state.", "Another structure of this formula, one from the Materials Project in space group P6/mmm too but with its atoms arranged differently, lies 27 meV per atom below the crystal."]}, "run_times": {"this_property": ["Our DFT code, r²SCAN single point with electric field gradients, 2 runs (36 atoms, spin-polarised): 48 s (5×5×5 k-mesh) and 77 s (252 k-points) on 16 vCPUs (AMD EPYC).", "Our DFT code, r²SCAN single point (36 atoms, 252 k-points, spin-polarised): 1.8 min on 16 vCPUs (AMD EPYC).", "Together these used 62 vCPU-minutes."]}}